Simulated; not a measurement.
{"formula": "Ce3S4", "space_group": "I-43d", "property": "band gap", "method": {"name": "HSE06, without phonons or spin–orbit coupling", "program": "dft", "known_error": "In our tests HSE06 left no gap in two magnets that are measured to have one of about 1 eV or more."}, "notes": ["The calculation keeps the crystal's symmetry, so it could miss a gap that needs orbitals or charges to order, or atoms to pair.", "The remaining notes are on the crystal's structure and ground state.", "r²SCAN leaves the 4f electron of trivalent Ce at the Fermi level, which can make an insulator a metal. A partly filled 4f shell has several states in r²SCAN, and a calculation can end in one that is up to 0.1 eV per atom above the lowest.", "r²SCAN can give a metal moments that are too large, or that the real one lacks, and can choose the wrong order."], "caution": "Some of these results are doubtful; see the notes after them.", "structure": {"cell": {"a": 8.681}, "sites": [["Ce", "12a", 0.375, 0, 0.25], ["S", "16c", 0.074, 0.074, 0.074]], "relaxed_in": "r²SCAN", "starting_structure": "a calculated one from the Materials Project"}, "values": {"band_gap_eV": 0.0}, "ground_state": {"method": "r²SCAN", "program": "dft", "energy_above_hull_meV_per_atom": 1, "band_gap_eV": 0.0, "magnetic_order": "ferromagnetic", "kind_of_order_is_decided_in_this_method": false}, "notes_on_the_results": {"notes": ["It isn't counted as a half-metal in HSE06: the minority spin has a gap of 3.03 eV, but the Fermi level lies at or beyond its upper edge.", "HSE06's state is the lower of two that were found with the d or f orbitals filled differently, by 4 meV per atom.", "The remaining notes are on the crystal's structure and ground state.", "The magnetic order is undecided, since an order that lay near or below parallel spins in rougher runs has no final run on this structure.", "A distortion to a lower symmetry shifts atoms by up to 0.02 Å, which is averaged out in the structure that is given."]}, "run_times": {"this_property": ["HSE06 single point with band energies, 2 runs (14 atoms, 45 k-points, bands at 10 k-points, spin-polarised): 17 to 47 min each on 16 vCPUs (AMD EPYC).", "PBEsol+U single point, 2 runs (14 atoms, 2×2×2 k-mesh, spin-polarised): 15 s to 2.6 min each on 4 vCPUs (AMD EPYC).", "PBEsol+U search for the lowest filling of the orbitals (14 atoms, 2×2×2 k-mesh, spin-polarised, light settings): 54 s on 4 vCPUs (AMD EPYC).", "Together these used 17 vCPU-hours."]}}